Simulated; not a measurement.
{"formula": "LaRh5SnP2", "space_group": "P4/mmm", "property": "orbital make-up of the electronic states", "method": {"name": "r²SCAN, with Löwdin's projections of the states", "program": "our DFT code", "known_error": "In our tests on 61 crystals, our DFT code and VASP agreed within 0.05 eV on a centre and 1 point on a share nine times in ten, but another choice of orbitals often changes a share by 10 to 60% of itself, and typically moves a centre by 0.1 eV, or by 0.3 for an early metal's d and 0.7 for a metal's p."}, "notes": ["Our DFT code projects the states on free atoms' orbitals, made orthogonal by Löwdin's method, and our own script averages over energy, so counts and shares are approximate.", "A shell's centre is the mean energy of the middle 80% of its filled states, over all its element's atoms, and its marks are the means around their 10% and 90% points. Its count includes its share of the bonds, so a formally empty shell has one too.", "Energies are from the Fermi level, and states are counted down to −12 eV, or −17 for La 5d, Sn 5s, Sn 5p and P 3p. A shell may have gaps between its marks, so its centre is a mean and needn't be a level. Weight in a distant band can pull a mark far out, and the centre too.", "Densities of states are of both spins, and are converged to about 5%, except beside narrow peaks and in dips. Those at the Fermi level are averaged over about 0.1 eV, so beside a steep edge they take in its tail.", "The rest of the states lies in shells that aren't named, such as most elements' outer s, or in no orbital, as between the atoms. Most metals' empty p shells aren't projected on, so their neighbours' counts and shares take in part of that weight.", "The d shell of La is wide enough to take in part of the neighbours' states, so its weight in the filled states and at the Fermi level can be too high.", "The f shell of La is empty in the free atom, so its count is mixed in from other states, and its weight in the filled states and at the Fermi level depends much on the projection.", "These states are calculated without spin–orbit coupling, which would split Sn 5p."], "values": {"filled_shells": {"La 5d": {"electrons_per_atom": 1.9, "centre_eV": -2.93, "lower_mark_eV": -6.0, "upper_mark_eV": -0.9}, "La 4f": {"electrons_per_atom": 0.2, "centre_eV": -2.09, "lower_mark_eV": -3.9, "upper_mark_eV": -0.6}, "Rh 4d": {"electrons_per_atom": 8.3, "centre_eV": -2.81, "lower_mark_eV": -5.3, "upper_mark_eV": -1.3}, "Sn 5s": {"electrons_per_atom": 1.3, "centre_eV": -8.43, "lower_mark_eV": -8.9, "upper_mark_eV": -4.9}, "Sn 5p": {"electrons_per_atom": 2.6, "centre_eV": -3.66, "lower_mark_eV": -5.4, "upper_mark_eV": -1.4}, "P 3p": {"electrons_per_atom": 3.4, "centre_eV": -4.98, "lower_mark_eV": -6.3, "upper_mark_eV": -1.5}}, "states_at_the_fermi_level_per_eV_per_atom": 0.4, "mean_states_per_eV_per_atom_in_ranges_from_the_fermi_level": {"−1.5 to 0 eV": 0.65, "−0.3 to 0 eV": 0.36, "0 to 0.3 eV": 0.35, "0 to 1.5 eV": 0.49}, "shares_at_the_fermi_level_percent": {"Rh 4d": 49, "P 3p": 17, "La 5d": 9, "Sn 5p": 4, "Sn 5s": 3, "La 4f": 2, "the rest": 16}, "states_at_the_fermi_level_per_eV_per_atom_of_its_element": {"La 5d": 0.33, "La 4f": 0.071, "Rh 4d": 0.35, "Sn 5s": 0.11, "Sn 5p": 0.14, "P 3p": 0.31}}, "structure": {"cell": {"a": 4.066, "c": 10}, "sites": [["La", "1a", 0, 0, 0], ["Rh", "1c", 0.5, 0.5, 0], ["Rh", "4i", 0, 0.5, 0.3267], ["Sn", "1b", 0, 0, 0.5], ["P", "2h", 0.5, 0.5, 0.2271]], "relaxed_in": "r²SCAN", "starting_structure": "a calculated one from the Alexandria database"}, "ground_state": {"method": "r²SCAN", "program": "our DFT code", "energy_above_hull_meV_per_atom": 71, "magnetic_order": "none"}, "notes_on_the_results": {"notes": ["Within 1.5 eV of the Fermi level the density of states, per eV and atom and averaged over about 0.1 eV, is highest (1.71) at −1.40 eV. Within 1.5 eV of the Fermi level it is lowest (0.28) at −0.75 eV."]}, "run_times": {"this_property": ["Our DFT code, r²SCAN single point with density of states (9 atoms, 324 k-points, 1,792-point k-mesh for the density of states): 18 s on 16 vCPUs (AMD EPYC)."]}}